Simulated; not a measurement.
{"formula": "Tl2AgZnBr5", "space_group": "Cmc2_1", "property": "electric field gradients and quadrupole couplings", "method": {"name": "r²SCAN+rVV10", "program": "dft", "known_error": "In our tests on 74 crystals, 83 quadrupole couplings of various elements lay typically 10% from the measured ones, and within 25% four times in five, though small ones can be far off."}, "notes": ["The gradients are for atoms at rest. Vzz is the tensor's principal value of largest size. A coupling is the size of eQVzz/h, for the isotope's tabulated quadrupole moment Q (Stone, IAEA, INDC(NDS)-0833, 2021). A site's number counts its element's sites in the structure's order.", "Spin–orbit coupling is left out, which can move the gradients at and beside Tl. In our tests it moved some heavy elements' by next to nothing, and Bi's in Bi₂Se₃ by over half.", "We haven't compared a gradient at Tl1 and Tl2 with measurement, so the known error doesn't cover it.", "The remaining notes are on the crystal's structure and ground state.", "r²SCAN+rVV10 puts Cu's and Ag's filled d levels too high, so such a compound's gap is typically 1 to 2 eV too narrow, and can close.", "With spin–orbit coupling a gap in r²SCAN+rVV10 is usually too narrow, so it needn't be nearer the real one than the gap without."], "caution": "Some of these results are doubtful; see the notes after them.", "values": {"sites": {"Tl1": {"Vzz_1e21_V_per_m2": 7.39, "asymmetry": 0.11}, "Tl2": {"Vzz_1e21_V_per_m2": -5.03, "asymmetry": 0.09}, "Ag": {"Vzz_1e21_V_per_m2": 2.6, "asymmetry": 0.21}, "Zn": {"Vzz_1e21_V_per_m2": -1.87, "asymmetry": 0.12, "isotope": "67Zn", "quadrupole_coupling_size_MHz": 5.51, "highest_NQR_line_MHz": 1.65}, "Br1": {"Vzz_1e21_V_per_m2": 24.4, "asymmetry": 0.99, "isotope": "79Br", "quadrupole_coupling_size_MHz": 182, "highest_NQR_line_MHz": 105}, "Br2": {"Vzz_1e21_V_per_m2": -9.38, "asymmetry": 0.0, "Vzz_axis": "at 81° to its shortest bond (to Ag)", "isotope": "79Br", "quadrupole_coupling_size_MHz": 70.0, "highest_NQR_line_MHz": 35.0}, "Br3": {"Vzz_1e21_V_per_m2": 16.5, "asymmetry": 0.01, "Vzz_axis": "towards a neighbouring Zn", "isotope": "79Br", "quadrupole_coupling_size_MHz": 123, "highest_NQR_line_MHz": 61.4}, "Br4": {"Vzz_1e21_V_per_m2": -5.68, "asymmetry": 0.41, "Vzz_axis": "along a", "isotope": "79Br", "quadrupole_coupling_size_MHz": 42.4, "highest_NQR_line_MHz": 21.8}, "Br5": {"Vzz_1e21_V_per_m2": 21.0, "asymmetry": 0.23, "Vzz_axis": "towards a neighbouring Zn", "isotope": "79Br", "quadrupole_coupling_size_MHz": 157, "highest_NQR_line_MHz": 79.2}}}, "structure": {"cell": {"a": 4.09, "b": 19.256, "c": 13.5}, "sites": [["Tl", "4a", 0, 0.1311, 0], ["Tl", "4a", 0, 0.1309, 0.3658], ["Ag", "4a", 0, 0.223, 0.7087], ["Zn", "4a", 0, 0.4349, 0.1091], ["Br", "4a", 0, 0.0424, 0.7069], ["Br", "4a", 0, 0.2976, 0.3437], ["Br", "4a", 0, 0.3131, 0.0629], ["Br", "4a", 0, 0.3636, 0.6866], ["Br", "4a", 0, 0.4982, 0.9571]], "relaxed_in": "r²SCAN+rVV10", "starting_structure": "a calculated one from the Alexandria database"}, "ground_state": {"method": "r²SCAN+rVV10", "program": "dft", "energy_above_hull_meV_per_atom": 16, "magnetic_order": "none"}, "notes_on_the_results": {"notes": ["By Löwdin's projections, Br1's p orbital along the axis of Vzz holds 1.76 electrons, and the two across it 1.90 each on average; Br3's p orbital along the axis of Vzz holds 1.77 electrons, and the two across it 1.87 each on average; Br5's p orbital along the axis of Vzz holds 1.76 electrons, and the two across it 1.85 each on average. These counts move charge from anions to cations, so they compare only between sites with like neighbours, and to about 0.03 electron. In our tests an imbalance of under 0.2 electron followed the gradient poorly.", "Where the asymmetry is near 1, Vzz's sign and axis say little."]}, "run_times": {"this_property": ["r²SCAN+rVV10 single point with electric field gradients (18 atoms, 80 k-points): 30 s on 16 vCPUs (Intel Xeon).", "r²SCAN+rVV10 single point (18 atoms, 80 k-points): 26 s on 16 vCPUs (Intel Xeon).", "Together these used 15 vCPU-minutes."]}}